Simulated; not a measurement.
{"material": "Zr5AlSb3", "space_group": "P6_3/mcm (193)", "method": "Plane-wave PAW DFT in our DFT code, on a perfect, fully ordered crystal, which may really be disordered, or stable only at another pressure or temperature. The main method, r²SCAN, relaxed it at 0 K within its space group, and searched its primitive cell for a lower electronic or magnetic state. Its Fermi surface is in r²SCAN, PBEsol, LAK (the meta-GGA of Lebeda, Aschebrock and Kümmel), HSE06 and r²SCAN with spin–orbit coupling, all from that structure and any moments, with no further search. Spin–orbit coupling is left out unless it's named. The interpolated bands were cut into sheets at a row of energies, for a thermal mean at 295 K, and Chambers's formula was summed over the electrons' semiclassical orbits on them, without magnetic breakdown. Except in any section on phonons, the scattering isn't calculated. Every state is assumed to have either the same mean free path λ or the same relaxation time, whose size then cancels from the weak-field Hall coefficient. In r²SCAN, PBEsol, LAK, HSE06 and r²SCAN with spin–orbit coupling the sheets are the program's coarser ones, since the run with the usual ones failed. The Hall tensors for assumed scattering in r²SCAN, PBEsol, LAK, HSE06 and r²SCAN with spin–orbit coupling, at 295 K, and any bands' parts of them, come instead from further runs, in which our own code summed the weak-field limit of Chambers's formula over the sheets' triangles, with no orbits. Those sheets were cut at the usual accuracy.", "definitions": "The Hall tensor R is that of E = (R B) × J, and is negative for electrons. Its mean is a third of its trace. The Hall density is 1/|eR|, from that mean, and counts the carriers only for a single round pocket. ρλ is the resistivity times an equal path, and its mean is that of the mean conductivity. The Hall mobility is the size of the mean R over the mean resistivity, so in an anisotropic metal it mixes directions. It's left out where the anisotropy is extreme, or puts it above the mobility for every choice of axes. The ballistic conductance is per area of the named plane. x lies along a, y in the plane of a and b, and z at right angles to both.", "tests": "Our tests, as shares of a Hall tensor's largest component (or of 0.5e-10 m³/C, if that is more), for assumed scattering: in the main method, finer meshes and sheets moved about 4,000 metals' tensors at 0 K by a median 0.3%, about one in 100 by over 10%, and the worst by 56%. Our own sum over the triangles stands in for the orbits where the usual sheets failed, where ρλ differs over tenfold between directions, or where the tensors at 0 and 295 K lie very far apart. In PBEsol, VASP with BoltzTraP2 repeated 131 cells of up to 8 atoms within a median 2.5% for equal paths and 5% for equal times, though a tenth were over about 20% off, and the worst 73%. The finer settings moved the mean transverse magnetoresistance at 100 T nm by a median 0.3% of itself and up to 20%, where it's over 0.001%. HSE06's k-mesh is twice as coarse as the others', and neither it nor the phonons' meshes were tested.", "lab_check": "Our Hall coefficients missed their lab check, which was fixed beforehand for equal paths. In 15 nonmagnetic compounds at room temperature, two of them silicides and none an aluminide, the main method's differed from the measured ones by a median 59%, with one sign wrong, and 5 of 14 elements' signs were wrong too. For equal times the compounds' differed by 57%, with no sign wrong. With the phonons' own scattering they differed by 39%, with no sign wrong, in the 14 that gave a value. Most of the measurements are of films or were read off figures, and three doubtful ones were left out. Other studies of three of our worst misses, which we looked for only afterwards, differ from those used by up to tenfold and lie nearer to ours, so these figures may overstate our errors up to twofold.", "series": ["Crystals in P6_3/mcm with 6 Sb, 4+6 Zr and 2 X in the primitive cell: Hall coefficients", "Crystals in P6_3/mcm with 2 Al, 4+6 Zr and 6 X in the primitive cell: Hall coefficients"], "doubts": ["Some of these results are doubtful; see the notes after them."], "with_the_phonons'_scattering": "Its phonons weren't calculated, so its stability is unchecked too.", "Hall_coefficient_at_295_K_for_assumed_scattering_1e-10_m3_C": {"r²SCAN": {"equal_mean_free_paths": {"field along a": 6.31, "field along c": -9.8, "mean": 0.938}, "equal_relaxation_times": {"field along a": 0.426, "field along c": -9.88, "mean": -3.01}}, "PBEsol": {"equal_mean_free_paths": {"field along a": 5.12, "field along c": -7.88, "mean": 0.791}, "equal_relaxation_times": {"field along a": -2.79, "field along c": -8.38, "mean": -4.66}}, "LAK": {"equal_mean_free_paths": {"field along a": 7.21, "field along c": -10.2, "mean": 1.41}, "equal_relaxation_times": {"field along a": 2.49, "field along c": -9.04, "mean": -1.35}}, "HSE06": {"equal_mean_free_paths": {"field along a": 7.39, "field along c": -10.2, "mean": 1.54}, "equal_relaxation_times": {"field along a": 4.22, "field along c": -10.9, "mean": -0.828}}, "r²SCAN with spin–orbit coupling": {"equal_mean_free_paths": {"field along a": 4.94, "field along c": -13.0, "mean": -1.04}, "equal_relaxation_times": {"field along a": -1.66, "field along c": -11.5, "mean": -4.95}}}, "its_mean_for_equal_paths": {"sign": "The methods disagree on its sign.", "range_across_methods_1e-10_m3_C": 2.58, "as_percent_of_their_mean_size": 230.0, "equal_times_give_the_opposite_sign_in": ["r²SCAN", "PBEsol", "LAK", "HSE06"]}, "by_band_in_r²SCAN_for_equal_paths": {"about": "The bands near the Fermi level, upwards in energy, but for those with next to no part. Two that a screw axis sticks together on a face of the zone count as one.", "bands": [{"percent_of_the_conductivity": 55.9, "part_of_the_mean_Hall_coefficient_1e-10_m3_C": 15.2}, {"percent_of_the_conductivity": 44.1, "part_of_the_mean_Hall_coefficient_1e-10_m3_C": -14.3}]}, "magnetoresistance": {"about": "The rise of the resistivity in a field, in % and to no finer than 0.001, for equal paths. It depends only on the field times the path. A mean is over fields and currents along x, y and z. These values have no lab check.", "transverse_mean": {"r²SCAN": {"100 T nm": 5.6, "1000 T nm": 110.0}, "PBEsol": {"100 T nm": 5.5, "1000 T nm": 110.0}, "LAK": {"100 T nm": 5.9, "1000 T nm": 120.0}, "HSE06": {"100 T nm": 6.0, "1000 T nm": 120.0}, "r²SCAN with spin–orbit coupling": {"100 T nm": 4.7, "1000 T nm": 110.0}}, "longitudinal_mean": {"r²SCAN": {"100 T nm": 2.7, "1000 T nm": 27.0}, "PBEsol": {"100 T nm": 2.8, "1000 T nm": 28.0}, "LAK": {"100 T nm": 3.1, "1000 T nm": 29.0}, "HSE06": {"100 T nm": 3.1, "1000 T nm": 28.0}, "r²SCAN with spin–orbit coupling": {"100 T nm": 2.1, "1000 T nm": 21.0}}, "in_r²SCAN_at_100_T_nm": {"field along x": {"current along x": 3.3, "current along y": 6.5, "current along z": 5.5}, "field along y": {"current along x": 6.5, "current along y": 3.2, "current along z": 5.5}, "field along z": {"current along x": 4.9, "current along y": 4.9, "current along z": 1.7}}}, "Fermi_surface": {"r²SCAN": {"rho_lambda_1e-16_ohm_m2": {"along a": 32.1, "along c": 27.9, "mean": 30.6}, "mean_speed_1e5_m_s": 3.37, "ballistic_conductance_1e15_S_m2": {"(0001)": 0.254, "(10-10)": 0.235, "(11-20)": 0.233, "(10-11)": 0.253}}, "PBEsol": {"rho_lambda_1e-16_ohm_m2": {"along a": 30.6, "along c": 25.6, "mean": 28.7}, "mean_speed_1e5_m_s": 3.07, "ballistic_conductance_1e15_S_m2": {"(0001)": 0.276, "(10-10)": 0.249, "(11-20)": 0.248, "(10-11)": 0.271}}, "LAK": {"rho_lambda_1e-16_ohm_m2": {"along a": 32.7, "along c": 30.0, "mean": 31.7}, "mean_speed_1e5_m_s": 3.44, "ballistic_conductance_1e15_S_m2": {"(0001)": 0.239, "(10-10)": 0.229, "(11-20)": 0.227, "(10-11)": 0.242}}, "HSE06": {"rho_lambda_1e-16_ohm_m2": {"along a": 34.1, "along c": 30.4, "mean": 32.7}, "mean_speed_1e5_m_s": 3.83, "ballistic_conductance_1e15_S_m2": {"(0001)": 0.234, "(10-10)": 0.22, "(11-20)": 0.218, "(10-11)": 0.235}}, "r²SCAN with spin–orbit coupling": {"rho_lambda_1e-16_ohm_m2": {"along a": 38.6, "along c": 30.7, "mean": 35.6}, "mean_speed_1e5_m_s": 3.34, "ballistic_conductance_1e15_S_m2": {"(0001)": 0.227, "(10-10)": 0.198, "(11-20)": 0.197, "(10-11)": 0.221}}}, "at_0_K": {"Hall_coefficient_1e-10_m3_C": {"r²SCAN": {"equal_mean_free_paths": {"field along a": 11.9, "field along c": -8.06, "mean": 5.22}, "equal_relaxation_times": {"field along a": 3.38, "field along c": -9.17, "mean": -0.806}}}, "largest_change_of_a_component_with_finer_meshes_and_sheets_in_r²SCAN": {"equal_mean_free_paths": {"1e-10_m3_C": 0.063, "percent_of_the_largest_component": 0.5}, "equal_relaxation_times": {"1e-10_m3_C": 0.021, "percent_of_the_largest_component": 0.2}}}, "copper_calculated_likewise": {"Hall_coefficient_at_295_K_1e-10_m3_C": {"with_the_phonons'_scattering": {"r²SCAN": -0.399, "PBEsol": -0.389, "RPBE": -0.477}, "equal_mean_free_paths": {"r²SCAN": -0.357, "PBEsol": -0.358, "LAK": -0.35, "HSE06": -0.375}, "equal_relaxation_times": {"r²SCAN": -0.452, "PBEsol": -0.453, "LAK": -0.444, "HSE06": -0.472}}, "transverse_magnetoresistance_at_100_T_nm_percent": {"r²SCAN": 0.027, "PBEsol": 0.027, "LAK": 0.027, "HSE06": 0.028}}, "structure_in_r²SCAN": {"conventional_cell": {"lengths_A": [8.6909, 8.6909, 5.8434], "angles_deg": [90.0, 90.0, 120.0]}, "primitive_vectors_A": [[8.6909, 0.0, 0.0], [-4.3455, 7.5266, 0.0], [0.0, 0.0, 5.8434]], "fractional_sites": [["Zr", 0.3333, 0.6667, 0.0], ["Zr", 0.6667, 0.3333, 0.5], ["Zr", 0.6667, 0.3333, 0.0], ["Zr", 0.3333, 0.6667, 0.5], ["Zr", 0.2703, 0.0, 0.25], ["Zr", 0.0, 0.2703, 0.25], ["Zr", 0.7297, 0.7297, 0.25], ["Zr", 0.7297, 0.0, 0.75], ["Zr", 0.0, 0.7297, 0.75], ["Zr", 0.2703, 0.2703, 0.75], ["Al", 0.0, 0.0, 0.0], ["Al", 0.0, 0.0, 0.5], ["Sb", 0.6125, 0.0, 0.25], ["Sb", 0.0, 0.6125, 0.25], ["Sb", 0.3875, 0.3875, 0.25], ["Sb", 0.3875, 0.0, 0.75], ["Sb", 0.0, 0.3875, 0.75], ["Sb", 0.6125, 0.6125, 0.75]]}, "notes_on_the_results": {"doubts": ["In HSE06 the program warned of a possible lower state, with a gap or unpaired spins, though true metals can get that warning too. None was searched for.", "The mean Hall coefficient's sign depends on the scattering: r²SCAN's for equal paths is the opposite of that for equal times, and so may be wrong.", "In r²SCAN its bands' parts of the mean Hall coefficient for equal paths nearly cancel, so unequal scattering could change even its sign."]}, "run_times": ["r²SCAN relaxation of the crystal, with a search for lower electronic states, in our DFT code (18 atoms): 264 s on 32 vCPUs (Intel Xeon).", "r²SCAN Fermi sheets at 295 K, with their orbits in a magnetic field, in our DFT code, in which at least one calculation stopped for want of memory: 128 s on 16 vCPUs (Intel Xeon).", "r²SCAN Fermi sheets at 295 K, with their orbits in a magnetic field, in our DFT code (18 atoms): 53 s on 16 vCPUs (AMD EPYC).", "r²SCAN Fermi sheets at 0 K, with their orbits in a magnetic field, in our DFT code, 2 runs (18 atoms): 31 to 169 s each on 16 vCPUs (AMD EPYC, Intel Xeon).", "PBEsol Fermi sheets at 295 K, with their orbits in a magnetic field, in our DFT code, in which at least one calculation stopped for want of memory: 73 s on 16 vCPUs (AMD EPYC).", "PBEsol Fermi sheets at 295 K, with their orbits in a magnetic field, in our DFT code (18 atoms): 46 s on 16 vCPUs (Intel Xeon).", "LAK Fermi sheets at 295 K, with their orbits in a magnetic field, in our DFT code, in which at least one calculation stopped for want of memory: 126 s on 16 vCPUs (Intel Xeon).", "LAK Fermi sheets at 295 K, with their orbits in a magnetic field, in our DFT code (18 atoms): 99 s on 16 vCPUs (Intel Xeon).", "HSE06 Fermi sheets at 295 K, with their orbits in a magnetic field, in our DFT code, in which at least one calculation stopped for want of memory: 229 s on 16 vCPUs (Intel Xeon).", "HSE06 Fermi sheets at 295 K, with their orbits in a magnetic field, in our DFT code (18 atoms): 64 s on 16 vCPUs (Intel Xeon).", "r²SCAN with spin–orbit coupling Fermi sheets at 295 K, with their orbits in a magnetic field, in our DFT code, in which at least one calculation stopped for want of memory: 294 s on 16 vCPUs (AMD EPYC).", "r²SCAN with spin–orbit coupling Fermi sheets at 295 K, with their orbits in a magnetic field, in our DFT code (18 atoms): 150 s on 16 vCPUs (AMD EPYC 9755).", "r²SCAN Fermi sheets at 295 K, for the sum over their triangles, in our DFT code (18 atoms): 417 s on 16 vCPUs (Intel Xeon).", "PBEsol Fermi sheets at 295 K, for the sum over their triangles, in our DFT code (18 atoms): 162 s on 16 vCPUs (AMD EPYC).", "LAK Fermi sheets at 295 K, for the sum over their triangles, in our DFT code (18 atoms): 610 s on 16 vCPUs (Intel Xeon).", "HSE06 Fermi sheets at 295 K, for the sum over their triangles, in our DFT code (18 atoms): 1,179 s on 16 vCPUs (Intel Xeon).", "r²SCAN with spin–orbit coupling Fermi sheets at 295 K, for the sum over their triangles, in our DFT code, in which at least one calculation stopped for want of memory: 374 s on 16 vCPUs (Intel Xeon).", "r²SCAN with spin–orbit coupling Fermi sheets at 295 K, for the sum over their triangles, in our DFT code (18 atoms): 1,269 s on 32 vCPUs (Intel Xeon)."]}